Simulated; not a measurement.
{"formula": "C11H5F4NO", "space_group": "P-1", "property": "orbital make-up of the electronic states", "method": {"name": "r²SCAN+rVV10, with Löwdin's projections of the states", "program": "our DFT code", "known_error": "In our tests on 61 crystals, our DFT code and VASP agreed within 0.05 eV on a centre and 1 point on a share nine times in ten, but another choice of orbitals often changes a share by 10 to 60% of itself, and typically moves a centre by 0.1 eV, or by 0.3 for an early metal's d and 0.7 for a metal's p."}, "notes": ["Our DFT code projects the states on free atoms' orbitals, made orthogonal by Löwdin's method, and our own script averages over energy, so counts and shares are approximate.", "A shell's centre is the mean energy of the middle 80% of its filled states, over all its element's atoms, and its marks are the means around their 10% and 90% points. Its count includes its share of the bonds, so a formally empty shell has one too.", "Energies are from the valence-band top, and states are counted down to −12 eV. A shell may have gaps between its marks, so its centre is a mean and needn't be a level. Weight in a distant band can pull a mark far out, and the centre too.", "The shares of the highest filled and the lowest empty state are means over any states that are degenerate with them. Those within 0.3 eV can differ, since a flatter band nearby can outweigh that state.", "The rest of the states lies in shells that aren't named, such as most elements' outer s, or in no orbital, as between the atoms.", "The remaining notes are on the crystal's structure and ground state.", "In a crystal of molecules, the gap in r²SCAN+rVV10 was typically 35 to 45% narrower than by G₀W₀ in our tests."], "caution": "Some of these results are doubtful; see the notes after them.", "values": {"filled_shells": {"C 2p": {"electrons_per_atom": 2.5, "centre_eV": -5.47, "lower_mark_eV": -10.0, "upper_mark_eV": -1.1}, "H 1s": {"electrons_per_atom": 0.6, "centre_eV": -6.66, "lower_mark_eV": -10.1, "upper_mark_eV": -3.6}, "O 2p": {"electrons_per_atom": 4.7, "centre_eV": -3.3, "lower_mark_eV": -7.1, "upper_mark_eV": -1.1}, "N 2p": {"electrons_per_atom": 4.1, "centre_eV": -5.53, "lower_mark_eV": -9.7, "upper_mark_eV": -1.3}, "F 2p": {"electrons_per_atom": 5.2, "centre_eV": -6.45, "lower_mark_eV": -9.5, "upper_mark_eV": -3.7}}, "shares_within_0.3_eV_of_the_valence_band_top_percent": {"C 2p": 82, "F 2p": 14, "N 2p": 3, "O 2p": 1, "the rest": 1}, "shares_within_0.3_eV_of_the_conduction_band_bottom_percent": {"C 2p": 84, "O 2p": 5, "F 2p": 3, "N 2p": 3, "the rest": 4}, "shares_of_the_highest_filled_state_percent": {"C 2p": 78, "F 2p": 15, "N 2p": 6, "the rest": 1}, "shares_of_the_lowest_empty_state_percent": {"C 2p": 87, "O 2p": 4, "F 2p": 3, "N 2p": 1, "the rest": 4}}, "structure": {"cell": {"a": 4.93, "b": 7.047, "c": 13.054, "alpha": 100.26, "beta": 96.89, "gamma": 99.53}, "sites": [["C", "2i", 0.0102, 0.2875, 0.0904], ["C", "2i", 0.0293, 0.1243, 0.1475], ["C", "2i", 0.0356, 0.8092, 0.2514], ["C", "2i", 0.0465, 0.6547, 0.3055], ["C", "2i", 0.1928, 0.191, 0.8249], ["C", "2i", 0.1965, 0.0364, 0.8749], ["C", "2i", 0.2555, 0.1287, 0.2219], ["C", "2i", 0.2631, 0.9727, 0.2756], ["C", "2i", 0.2714, 0.6546, 0.378], ["C", "2i", 0.4902, 0.9701, 0.3515], ["C", "2i", 0.4978, 0.8141, 0.4005], ["H", "2i", 0.2341, 0.5065, 0.0373], ["H", "2i", 0.373, 0.0371, 0.933], ["H", "2i", 0.3658, 0.3141, 0.8422], ["H", "2i", 0.4282, 0.2523, 0.2416], ["H", "2i", 0.4313, 0.3564, 0.0928], ["O", "2i", 0.2215, 0.686, 0.9478], ["N", "2i", 0.2474, 0.4033, 0.083], ["F", "2i", 0.1698, 0.4964, 0.7126], ["F", "2i", 0.2784, 0.5073, 0.428], ["F", "2i", 0.2832, 0.1901, 0.5301], ["F", "2i", 0.2947, 0.8787, 0.6242]], "relaxed_in": "r²SCAN+rVV10", "starting_structure": "a measured one from the Crystallography Open Database"}, "ground_state": {"method": "r²SCAN+rVV10", "program": "our DFT code", "energy_above_hull_meV_per_atom": 285, "magnetic_order": "none"}, "notes_on_the_results": {"notes": ["What a shell has below the lowest energy that is counted, as in the 2s bands of N, O and F, is left out, so its count can be short. That limit may run through a band here, so the marks and centres of H 1s may depend on it."]}, "run_times": {"this_property": ["Our DFT code, r²SCAN+rVV10 single point with density of states (44 atoms, 60 k-points, 480-point k-mesh for the density of states): 1.7 min on 16 vCPUs (AMD EPYC)."]}}